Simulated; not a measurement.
{"formula": "BaDy2CoO5", "space_group": "Pnma", "property": "orbital make-up of the electronic states", "method": {"name": "r²SCAN+U (U = 2.3 eV on Co), with Löwdin's projections of the states", "program": "our DFT code", "known_error": "In our tests on eleven compounds of Cr to Ni, VASP's U, which acts on other orbitals than our DFT code's, gave the d states 1 to 9 points more of the valence edge, in one made the lowest empty state another band's, and moved the d states' centre up by up to 0.4 eV and the anion's p down by up to 0.6 in the five where those were compared, while another choice of orbitals often changes a share by 10 to 60% of itself."}, "notes": ["Our DFT code projects the states on free atoms' orbitals, made orthogonal by Löwdin's method, and our own script averages over energy, so counts and shares are approximate.", "A shell's centre is the mean energy of the middle 80% of its filled states, over all its element's atoms, and its marks are the means around their 10% and 90% points. Its count includes its share of the bonds, so a formally empty shell has one too.", "What a shell has below the lowest energy that is counted, as in the 2s bands of N, O and F, is left out, so its count can be short.", "Energies are from the valence-band top, and states are counted down to −12 eV, or −17 for Ba 5p. A shell may have gaps between its marks, so its centre is a mean and needn't be a level. Weight in a distant band can pull a mark far out, and the centre too.", "The U lowers the filled states of the shell that it acts on and raises the empty ones, so these figures depend on its size.", "The shares of the highest filled and the lowest empty state are means over any states that are degenerate with them. Those within 0.3 eV can differ, since a flatter band nearby can outweigh that state.", "The rest of the states lies in shells that aren't named, such as most elements' outer s, or in no orbital, as between the atoms. Most metals' empty p shells aren't projected on, so their neighbours' counts and shares take in part of that weight.", "The empty d shell of Ba is projected on for the shares, and not for the counts.", "The d shells of Ba and Dy are wide enough to take in part of the neighbours' states, so their weight in the filled states can be too high.", "These states are calculated without spin–orbit coupling, which would split Ba 5p.", "The remaining notes are on the crystal's structure and ground state.", "Dy is calculated as trivalent, with its 4f electrons held in the core, so their moment and levels are left out. Its PAW file is pslibrary's, regenerated with an added f projector that was set by agreement with VASP.", "In our tests on oxides, the gap in r²SCAN with a U missed measured ones by 0.5 eV on average, and was about as often too wide as too narrow.", "r²SCAN+U can choose the wrong magnetic order, or give one to a crystal that really has none."], "caution": "The crystal's structure or ground state is in some doubt; see the notes after the results.", "structure": {"cell": {"a": 12.277, "b": 5.713, "c": 7.062}, "sites": [["Ba", "4c", 0.099, 0.25, 0.0786], ["Dy", "4c", 0.2082, 0.25, 0.6208], ["Dy", "4c", 0.4256, 0.25, 0.9013], ["Co", "4c", 0.3469, 0.25, 0.307], ["O", "4c", 0.3981, 0.25, 0.5756], ["O", "8d", 0.0654, 0.5037, 0.6672], ["O", "8d", 0.2248, 0.0016, 0.3608]], "relaxed_in": "r²SCAN+U (U = 2.3 eV on Co)", "starting_structure": "a calculated one from the Materials Project"}, "values": {"filled_shells": {"Ba 5p": {"electrons_per_atom": 5.9, "centre_eV": -11.61, "lower_mark_eV": -11.8, "upper_mark_eV": -10.7}, "Dy 5d": {"electrons_per_atom": 1.3, "centre_eV": -3.14, "lower_mark_eV": -4.8, "upper_mark_eV": -1.5}, "Co 3d": {"electrons_per_atom": 7.2, "centre_eV": -2.9, "lower_mark_eV": -5.0, "upper_mark_eV": -0.2}, "O 2p": {"electrons_per_atom": 5.1, "centre_eV": -2.44, "lower_mark_eV": -4.3, "upper_mark_eV": -0.9}}, "shares_within_0.3_eV_of_the_valence_band_top_percent": {"O 2p": 48, "Co 3d": 46, "Dy 5d": 2, "Ba 5d": 1, "the rest": 3}, "shares_within_0.3_eV_of_the_conduction_band_bottom_percent": {"Co 3d": 59, "Dy 5d": 16, "O 2p": 10, "Ba 5d": 8, "the rest": 7}, "shares_of_the_highest_filled_state_percent": {"O 2p": 61, "Co 3d": 33, "Dy 5d": 3, "the rest": 3}, "shares_of_the_lowest_empty_state_percent": {"Co 3d": 45, "Dy 5d": 24, "Ba 5d": 15, "O 2p": 11, "the rest": 5}}, "ground_state": {"method": "r²SCAN+U", "program": "our DFT code", "energy_above_hull_meV_per_atom": 0, "magnetic_order_without_4f_moments": "antiferromagnetic"}, "notes_on_the_results": {"notes": ["The highest energy at which Ba 5p holds most of the states is −11.32 eV, and the next band begins 6.05 eV above that.", "The remaining notes are on the crystal's structure and ground state.", "The electrons with a U may settle in several states, and this is the lowest that a search found in this cell."]}, "run_times": {"this_property": ["Our DFT code, r²SCAN+U single point with density of states, 2 runs (72 atoms, 3×3×3 k-mesh, 245-point k-mesh for the density of states, spin-polarised): 10 to 11 min each on 16 vCPUs (AMD EPYC).", "Of these, the runs added for the analysis of the shells (methods run: r²SCAN+U) used 2.8 vCPU-hours.", "Of these, the runs added for the analysis of the band edges (methods run: r²SCAN+U) used 2.7 vCPU-hours.", "A calculation may also rest on runs that weren't added for it."]}}